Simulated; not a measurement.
{"material": "amorphous SiO₂/largely crystalline HfO₂ with an oxide layer of 75% Nb and 25% Mg", "family": "dipole layers between amorphous silica and largely crystalline hafnia", "design": {"dopant": "Mg", "codopant": "Nb", "share": 75}, "added_cations_1e14_per_cm2": {"Mg": 1.81, "Nb": 5.44}, "method": "Learned potentials made this structure. NEP89 quenched the two films, and PET-MAD relaxed them, and then, with every mass set to 25 u, melted the middle of the stack at 5000 K, held it at 3200 K for 4.5 ps, cooled it to 1400 K in 9 ps and then to 100 K, and relaxed it. r²SCAN at 500 eV (PAW, Γ point, dipole correction) then relaxed it for up to 12 steps, towards 0.12 eV/Å. Atoms tagged 0 stayed where the potentials put them, and those tagged 2 moved as one body. The undoped stacks' and crystalline oxides' values were calculated beforehand in the DFT code, with the same PAW files. A threshold shift is the vacuum step of a blank, which is the same stack with a layer of HfO₂, less this stack's.", "check_against_measurements": "This method missed its check: for six elements, differences between mean shifts were 0.32 V off, where 0.25 was allowed and predicting no change gives 0.44. That supports a large change's direction, and not its size. The other quantities are unchecked. No measured shift was compared for Nb.", "limits": "There is no silicon channel, gate metal or fixed charge, and the layer was put at the interface by hand. The potentials have no explicit long-range electrostatics. PET-MAD's energies favour large dipoles more than r²SCAN's do, so it probably exaggerates differences between layers. The slab's free faces can set its gap. The melt's height is fixed by an assumed volume for each oxide, which the added thickness mostly repeats.", "note": "This is one small glass. Its step scatters from glass to glass by 0.6 to 1.2 V, depending on the layer, so only the mean of many is a prediction. A state's shares are as the DFT code divides it among the atoms, and another division would give other shares.", "zero_of_the_shifts": "The blank only adds HfO₂ to HfO₂, which should shift nothing, yet its vacuum step lies 0.26 ± 0.05 V from that of the stack with no layer, for an unknown cause. So the zero of these shifts is unsure by about that much, and those from the blank were mostly more negative than the measured ones. This layer's mean shift is negative from the blank and positive from the stack with no layer, so the calculation doesn't show which way it moves a threshold.", "threshold_shift_of_all_cells_V": {"mean": -0.23, "standard_error": 0.07, "cells": 128, "mean_from_the_stack_with_no_layer": 0.035}, "r2SCAN": {"vacuum_step_hafnia_less_silica_eV": -0.808, "slab_gap_eV": 3.119, "highest_filled_state_shares": {"O": 0.96, "Si": 0.0, "Hf": 0.04, "Mg": 0.0, "Nb": 0.0}, "lowest_empty_state_shares": {"O": 0.32, "Si": 0.01, "Hf": 0.02, "Mg": 0.0, "Nb": 0.65}, "threshold_shift_V": 0.06, "largest_force_left_eV_per_angstrom": 0.092, "dopants": {"Mg": {"effective_coordination_number": 4.05, "oxygen_bond_angstrom": 2.038, "share_of_its_oxygens_on_Si": 0.5, "share_of_its_oxygens_on_Hf": 0.38}, "Nb": {"effective_coordination_number": 4.89, "oxygen_bond_angstrom": 1.926, "share_of_its_oxygens_on_Si": 0.28, "share_of_its_oxygens_on_Hf": 0.52}}, "Si_O_Si_bridges": 43, "oxygens_on_one_Si": 10, "O_O_bonds": 0}, "structure_from_the_learned_potentials": {"cell_angstrom": [10.5, 10.5, 29.0], "elements": "O Si Si O Si Si O O O O O O O O Si Si O Si O O Si O Si O O O O O O O O O Si Si Si Si O Si O O O O O O O O O Si Si Si O O Si O Si Si Si O O Si O Si O O O O O O O O Si O O O O Hf O Hf Hf O O Hf O O Hf O O O O O O O O O Hf O O O O Hf Hf O Hf Hf Hf O O Hf O Hf O O Hf Hf Hf O Hf O Hf Hf O Hf O O O O O O O O O O O O Hf O O Hf O O Hf Hf O O O O O O O O Mg O O O Nb O O Nb Nb Nb O O O Nb Nb O O O Mg", "tags": "0011110101001001111010101000011110000011100111111000010001011110000010012121122121112112222211121212122112222122222112121111111221211112222112121111111111111111111111111", "positions_angstrom": [[3.792, 8.636, 7.556], [7.759, 6.128, 5.823], [9.814, 0.978, 9.306], [7.454, 9.813, 11.752], [10.383, 8.727, 8.708], [1.643, 9.915, 10.562], [2.529, 9.743, 5.627], [4.26, 4.917, 9.726], [0.84, 8.974, 7.43], [9.555, 7.399, 8.708], [9.82, 1.981, 7.959], [0.315, 0.647, 5.939], [0.73, 0.727, 10.127], [5.934, 2.507, 5.533], [5.158, 8.145, 8.297], [8.488, 0.608, 12.023], [8.232, 4.096, 12.142], [3.198, 1.066, 8.961], [3.311, 1.334, 12.474], [5.305, 6.587, 7.915], [2.587, 5.014, 12.987], [7.894, 6.068, 7.434], [5.471, 4.098, 10.487], [7.062, 10.428, 5.487], [6.318, 3.07, 9.573], [6.581, 5.103, 5.375], [7.075, 1.338, 7.685], [5.059, 8.904, 5.25], [7.426, 7.683, 5.414], [5.552, 8.388, 9.931], [4.869, 9.394, 12.102], [6.036, 0.539, 10.12], [8.039, 5.453, 11.304], [0.003, 4.905, 5.962], [1.467, 10.311, 6.712], [2.9, 5.617, 5.756], [6.392, 8.9, 7.555], [5.436, 4.038, 5.84], [4.804, 3.261, 11.672], [9.761, 0.132, 12.94], [8.812, 1.313, 10.556], [0.161, 3.307, 5.809], [8.515, 2.015, 5.636], [6.366, 5.382, 10.963], [0.866, 8.633, 9.984], [1.96, 9.539, 12.078], [2.986, 2.3, 9.981], [7.986, 3.264, 13.512], [6.069, 1.608, 8.913], [7.073, 1.446, 6.066], [10.377, 5.223, 7.561], [4.625, 1.343, 8.264], [3.629, 8.592, 5.92], [8.778, 5.23, 9.85], [6.535, 8.962, 5.916], [9.963, 1.967, 6.339], [4.356, 5.309, 8.18], [2.301, 3.941, 11.788], [9.2, 5.596, 5.241], [3.281, 2.666, 11.542], [3.093, 10.203, 9.848], [5.989, 9.692, 10.974], [9.381, 10.004, 8.764], [1.372, 5.433, 5.288], [4.016, 4.548, 5.169], [2.956, 5.472, 7.382], [5.168, 4.098, 7.456], [2.117, 0.875, 7.785], [9.116, 3.757, 14.554], [3.246, 7.139, 5.348], [9.157, 5.873, 8.414], [7.838, 1.723, 12.986], [4.235, 7.426, 23.831], [8.184, 6.491, 15.649], [0.737, 10.241, 23.786], [5.895, 10.23, 19.77], [4.424, 8.977, 20.029], [0.737, 3.621, 22.296], [4.237, 8.872, 22.309], [6.004, 7.322, 13.792], [5.989, 5.036, 21.814], [2.35, 5.435, 19.732], [7.562, 3.989, 16.69], [9.828, 3.713, 17.933], [4.236, 3.62, 22.298], [1.04, 8.872, 16.262], [3.908, 2.791, 16.398], [5.988, 10.286, 21.824], [0.736, 4.986, 23.771], [7.734, 10.24, 23.786], [7.739, 4.987, 23.771], [2.487, 5.034, 21.815], [8.861, 6.081, 18.143], [5.474, 3.775, 18.062], [3.731, 2.616, 18.524], [7.734, 2.182, 23.827], [0.898, 3.513, 16.035], [7.734, 7.427, 23.83], [2.006, 1.673, 18.179], [5.985, 6.282, 23.401], [7.751, 7.505, 17.299], [4.234, 2.18, 23.829], [0.737, 8.874, 22.311], [9.385, 4.854, 16.232], [0.23, 1.968, 17.477], [2.487, 2.506, 22.014], [9.487, 7.76, 22.02], [7.736, 8.873, 22.31], [9.485, 10.286, 21.83], [5.876, 4.916, 19.621], [5.985, 7.759, 22.018], [2.486, 10.287, 21.827], [9.486, 6.281, 23.401], [9.485, 1.039, 23.41], [2.486, 6.282, 23.401], [9.596, 1.148, 18.864], [9.61, 4.814, 19.617], [0.736, 2.182, 23.826], [9.493, 9.928, 19.679], [5.986, 1.035, 23.408], [2.682, 4.459, 18.02], [0.62, 7.774, 17.99], [7.448, 9.116, 15.514], [4.121, 3.757, 20.2], [0.851, 3.903, 20.207], [5.147, 5.2, 15.663], [7.668, 9.267, 20.206], [9.485, 2.507, 22.016], [4.24, 10.238, 23.783], [6.266, 6.602, 18.412], [4.237, 4.986, 23.772], [2.572, 7.286, 18.297], [0.349, 6.333, 16.415], [5.04, 1.269, 19.078], [4.493, 7.696, 18.463], [9.487, 5.034, 21.814], [5.984, 2.507, 22.015], [7.735, 3.622, 22.297], [2.487, 7.76, 22.019], [4.273, 6.246, 19.861], [1.274, 7.302, 14.845], [2.486, 1.037, 23.409], [7.711, 4.143, 20.14], [0.736, 7.427, 23.83], [9.225, 8.742, 17.98], [0.541, 6.304, 19.502], [8.143, 6.804, 12.105], [1.839, 0.19, 14.421], [0.651, 8.945, 19.871], [2.791, 6.089, 15.661], [5.425, 6.92, 11.939], [1.311, 5.923, 13.36], [9.993, 0.79, 15.962], [4.722, 10.329, 14.714], [4.581, 6.812, 14.853], [6.354, 1.359, 16.318], [10.075, 8.317, 14.215], [0.099, 10.15, 14.653], [3.366, 10.068, 13.314], [5.99, 10.063, 16.062], [2.953, 3.94, 14.171], [4.873, 8.004, 16.332], [6.538, 3.424, 14.265], [2.617, 4.172, 16.009], [5.997, 3.413, 16.09], [3.927, 5.973, 12.871], [6.136, 9.314, 17.936], [3.096, 8.234, 14.19], [8.097, 7.573, 13.931]]}, "structure_after_r2SCAN": {"cell_angstrom": [10.5, 10.5, 29.0], "elements": "O Si Si O Si Si O O O O O O O O Si Si O Si O O Si O Si O O O O O O O O O Si Si Si Si O Si O O O O O O O O O Si Si Si O O Si O Si Si Si O O Si O Si O O O O O O O O Si O O O O Hf O Hf Hf O O Hf O O Hf O O O O O O O O O Hf O O O O Hf Hf O Hf Hf Hf O O Hf O Hf O O Hf Hf Hf O Hf O Hf Hf O Hf O O O O O O O O O O O O Hf O O Hf O O Hf Hf O O O O O O O O Mg O O O Nb O O Nb Nb Nb O O O Nb Nb O O O Mg", "tags": "0011110101001001111010101000011110000011100111111000010001011110000010012121122121112112222211121212122112222122222112121111111221211112222112121111111111111111111111111", "positions_angstrom": [[3.792, 8.636, 7.556], [7.759, 6.128, 5.823], [9.765, 0.982, 9.294], [7.395, 9.776, 11.783], [10.378, 8.731, 8.705], [1.591, 9.976, 10.556], [2.529, 9.743, 5.627], [4.278, 4.98, 9.733], [0.84, 8.974, 7.43], [9.559, 7.396, 8.711], [9.82, 1.981, 7.959], [0.315, 0.647, 5.939], [0.676, 0.772, 10.116], [5.934, 2.507, 5.533], [5.158, 8.145, 8.297], [8.4, 0.63, 11.98], [8.269, 4.016, 11.999], [3.188, 1.095, 8.945], [3.019, 1.536, 12.362], [5.305, 6.587, 7.915], [2.349, 5.19, 12.669], [7.894, 6.068, 7.434], [5.45, 4.09, 10.491], [7.062, 10.428, 5.487], [6.285, 3.05, 9.595], [6.581, 5.103, 5.375], [7.075, 1.338, 7.685], [5.059, 8.904, 5.25], [7.426, 7.683, 5.414], [5.462, 8.381, 9.979], [4.738, 9.762, 12.079], [6.096, 0.491, 10.049], [8.061, 5.419, 11.255], [0.003, 4.905, 5.962], [1.467, 10.311, 6.712], [2.9, 5.617, 5.756], [6.392, 8.9, 7.555], [5.436, 4.038, 5.84], [4.655, 3.318, 11.633], [9.701, 0.27, 12.855], [8.715, 1.302, 10.5], [0.161, 3.307, 5.809], [8.515, 2.015, 5.636], [6.378, 5.346, 10.958], [0.866, 8.668, 9.973], [1.842, 9.619, 12.085], [2.932, 2.395, 9.844], [7.866, 3.266, 13.373], [6.069, 1.601, 8.903], [7.073, 1.446, 6.066], [10.377, 5.223, 7.561], [4.625, 1.343, 8.264], [3.629, 8.592, 5.92], [8.767, 5.182, 9.798], [6.535, 8.962, 5.916], [9.963, 1.967, 6.339], [4.356, 5.309, 8.18], [2.118, 4.126, 11.45], [9.2, 5.596, 5.241], [3.101, 2.832, 11.396], [3.058, 10.265, 9.872], [5.921, 9.742, 11.007], [9.368, 10.001, 8.741], [1.372, 5.433, 5.288], [4.016, 4.548, 5.169], [2.956, 5.472, 7.382], [5.168, 4.098, 7.456], [2.117, 0.875, 7.785], [8.967, 3.748, 14.446], [3.246, 7.139, 5.348], [9.157, 5.873, 8.414], [7.638, 1.715, 12.902], [3.992, 7.627, 23.502], [7.994, 6.757, 15.369], [0.494, 10.441, 23.457], [5.677, 10.415, 19.455], [4.206, 9.168, 19.684], [0.494, 3.821, 21.967], [3.994, 9.073, 21.98], [5.803, 7.454, 13.388], [5.746, 5.236, 21.486], [2.146, 5.582, 19.406], [7.305, 4.441, 16.455], [9.59, 3.984, 17.61], [3.993, 3.82, 21.969], [0.8, 9.041, 16.006], [3.776, 2.932, 16.077], [5.745, 10.486, 21.496], [0.493, 5.186, 23.442], [7.491, 10.44, 23.456], [7.496, 5.187, 23.442], [2.244, 5.235, 21.486], [8.802, 6.485, 17.881], [5.264, 3.977, 17.764], [3.541, 2.779, 18.197], [7.491, 2.383, 23.498], [0.773, 3.681, 15.774], [7.491, 7.627, 23.501], [1.819, 1.839, 17.882], [5.742, 6.482, 23.072], [7.49, 7.762, 16.992], [3.991, 2.381, 23.5], [0.494, 9.074, 21.982], [9.171, 5.085, 15.924], [0.043, 2.231, 17.232], [2.244, 2.706, 21.685], [9.244, 7.96, 21.69], [7.493, 9.074, 21.981], [9.242, 10.486, 21.5], [5.664, 5.123, 19.31], [5.742, 7.96, 21.689], [2.242, 10.487, 21.498], [9.242, 6.481, 23.072], [9.242, 1.239, 23.081], [2.243, 6.482, 23.072], [9.426, 1.435, 18.649], [9.389, 5.046, 19.313], [0.493, 2.383, 23.497], [9.256, 10.17, 19.344], [5.742, 1.235, 23.079], [2.514, 4.632, 17.686], [0.272, 7.874, 17.753], [7.306, 9.384, 15.176], [3.885, 3.927, 19.875], [0.6, 4.072, 19.859], [4.858, 5.291, 15.269], [7.442, 9.467, 19.878], [9.242, 2.708, 21.687], [3.997, 10.439, 23.454], [6.103, 6.815, 18.203], [3.994, 5.186, 23.442], [2.312, 7.487, 17.95], [0.18, 6.49, 16.077], [4.885, 1.422, 18.625], [4.229, 7.854, 18.157], [9.244, 5.235, 21.485], [5.741, 2.707, 21.686], [7.492, 3.822, 21.968], [2.244, 7.961, 21.69], [4.032, 6.427, 19.533], [1.09, 7.448, 14.538], [2.243, 1.237, 23.08], [7.49, 4.361, 19.806], [0.493, 7.627, 23.501], [8.981, 9.038, 17.622], [0.368, 6.493, 19.289], [8.243, 6.769, 12.016], [1.704, 0.412, 14.367], [0.367, 9.122, 19.551], [2.621, 6.241, 15.313], [5.212, 6.857, 11.601], [1.073, 6.097, 13.044], [9.77, 0.985, 15.819], [4.482, 10.567, 14.727], [4.408, 7.031, 14.538], [6.403, 1.68, 16.011], [9.921, 8.484, 13.971], [-0.026, 10.284, 14.623], [3.2, 10.339, 13.261], [5.96, 10.419, 15.839], [2.699, 4.076, 13.818], [4.9, 7.983, 16.085], [6.405, 3.613, 13.984], [2.487, 4.325, 15.675], [5.818, 3.692, 15.811], [3.676, 6.138, 12.548], [5.994, 9.543, 17.605], [2.978, 8.409, 14.063], [7.968, 7.823, 13.627]]}, "run_times": ["melt and quench of 2 cells with the learned potential PET-MAD, 64 runs (169 atoms): 3,470 to 7,090 s each on 4 vCPUs (AMD EPYC, Intel Xeon).", "r²SCAN relaxation, 128 runs (169 atoms): 114 to 1,054 s each on 16 vCPUs (AMD EPYC, Intel Xeon).", "HSE06 single point, 4 runs (169 atoms): 475 to 845 s each on 16 vCPUs (AMD EPYC, Intel Xeon)."]}